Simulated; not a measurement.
{"film": "amorphous In–Ga–Zn oxide (In:Ga:Zn = 5:1:3)", "defect": "one added H", "method": "Plane-wave PAW DFT in VASP 6.6.1, with the potentials In_d, Ga_d_GW, Zn, O and H, at 450 eV, in a periodic amorphous cell of about 72 metal atoms, made self-consistent at the one k-point (¼, ¼, ¼). Each run begins with a rough one in PBEsol, which in a charged cell gives a BRMIX warning, as it starts from neutral atoms. Every run is a single point at a structure that r²SCAN relaxed in our DFT code, in a cell that a learned potential had quenched. A defect's structure is a minimum from a search about one site. It needn't be the lowest there, nor its charge the stable one. The cell has one defect for about 100 O, and a uniform background cancels any charge. Its O are matched to the perfect film's by the least movement, which also names any vacant site, and a distance from the defect is from the nearest of that site and its H. The O K edge is the absorption of X-rays by one O's 1s electron, in the dipole approximation, as the mean of three polarisations. The cell is made self-consistent, without spin, with a whole 1s electron or half of one taken from that O and from the cell, in the meta-GGA r²SCAN or LAK. With that density held, the empty levels are found at four special k-points. A line's energy is its level, plus the cost in total energy of the whole hole in the same functional, plus one constant for each method, which puts crystalline ZnO's highest peak at 537.6 eV, the median of seven published spectra, which span 1.1 eV. Lines are Gaussians, 1 eV wide at half height, and there are no vibrations or excitations of a second electron. Everything is for 528 to 548 eV. The edge is where the cross-section first reaches 0.25 Mb, the mean energy is weighted by it, and a peak is a maximum that stands out by 3% of the highest. An initial-state shift is the depth of r²SCAN's 1s level with no hole, less the mean in the perfect cell. For that, the levels of the half of the atoms that lie furthest from the defect are aligned with the perfect cell's. The O is the hydroxyl's, or at a vacancy the one within 4 Å whose level the vacancy changes most, up or down. It's compared with the O at the same site of the perfect film. A film's spectrum would be the mean over all its O. The initial-state shifts aren't corrected for the charged defect's periodic images or background. In, Ga and Zn count as bonded to O within 2.65, 2.35 and 2.5 Å, and to H within 2.45, 2.2 and 2.25, and H to O within 1.3.", "film's_making": "The film is modelled by 6 cubic, periodic and stoichiometric cells of 168 atoms, with no surface and no hydrogen of their own. A learned potential cooled each from a melt, at 10 K/ps from 1,900 to 700 K, at no pressure. 2 more of this film's cells were dropped for beginning to crystallise. r²SCAN relaxed the cells to zero pressure, though a cube keeps a shear stress of about 1 GPa, and aged them: it put a vacancy (neutral, and +2) or a proton at each O, or a hydride beside each metal atom, relaxed, undid that and relaxed again, and kept any form that was over 0.04 eV lower with no O–O or metal–metal bond. A wider search can still find lower ones. A sputtered or ALD film isn't made so, and its structure may differ.", "known_errors": "At three sites in r²SCAN with a whole hole, a 3×3×3 mesh in place of the four k-points changed the cross-section by 1% on average, and moved the edge and peaks by at most 0.1 eV, though a faint peak can come or go. No larger cell was tried, and no second code has repeated a spectrum.", "lab_check": "Six measured peaks of crystalline β-Ga₂O₃, In₂O₃ and Mg(OH)₂ were compared with our nearest ones. On the scale that we had fixed beforehand, from the highest peaks of ZnO and MgO, r²SCAN's with a whole hole were 1.0 eV off on average, or 30% of the peaks' spacing, which misses our bar of 15%. That matched different peaks of MgO, so after seeing the spectra we set the scale here on ZnO alone. On it the miss is 0.5 eV (15%) with a whole hole in either functional, which is no fresh test. Half a hole does as well on the oxides, but gives no separate first peak in the hydroxide. The heights weren't checked, and we found no measured spectrum of a film like these or of a defect.", "series": "O K edges: added H atoms in amorphous In–Ga–Zn oxide (In:Ga:Zn = 5:1:3)", "cell": {"name": "cell 3, site 125", "atoms_with_no_defect": "In40 Ga8 Zn24 O96", "side_Å": 12.96, "film's_density_g/cm³": 6.31}, "charge": "+1", "hydrogen_is": "a hydroxyl", "atoms_within_4_Å_of_the_defect_or_described_below,_by_their_numbers_in_this_cell,_xyz_in_Å": "H 168: 0.00 0.00 0.00; O 91: 0.32 0.87 0.38; O 148: -0.24 -1.57 -0.63; Zn 64: 0.12 -0.63 -2.30; Ga 42: -0.29 2.60 -0.31; In 34: -0.37 0.66 2.52; In 20: 2.42 1.23 -0.49; O 160: -2.24 1.02 1.46; O 109: 2.69 -1.10 -0.34; O 136: 1.41 0.93 -2.44; In 24: -0.65 -2.81 1.11; O 125: -1.43 -1.34 2.42; O 88: 1.54 -0.19 2.79; O 90: -1.14 2.39 -1.89; In 27: 1.46 -2.79 -1.13; In 0: -3.08 -0.85 1.11; O 120: -3.23 -0.70 -1.04; O 78: 1.43 3.13 -0.55; In 3: 2.63 -1.56 1.72; In 5: -2.62 0.94 -2.40; O 146: -1.03 0.16 -3.53; O 121: 1.44 -3.25 1.03; O 165: 1.65 -1.79 -3.00; O 98: -1.10 3.59 0.97; O 122: 3.39 1.63 1.29", "O": "atom 91", "is": "a hydroxyl's O", "neighbours_(and_how_many_O_each_metal_has)": "Ga at 1.96 Å (4 O), In at 2.27 Å (6 O), In at 2.30 Å (6 O); H at 1.001 Å", "from_the_defect_Å": 1.0, "in_the_perfect_film": "Ga at 1.89 Å (4 O), Zn at 2.10 Å (4 O), In at 2.24 Å (6 O), In at 2.27 Å (6 O)", "moved_from_there_Å": 0.22, "initial-state_shift_in_r²SCAN_eV": 1.02, "of_which_the_change_from_the_perfect_film_eV": 1.05, "absorption_in_the_perfect_film": {"cross-section_in_Mb_at_every_0.5_eV_from_528_eV": {"r²SCAN, whole hole": "0.00 0.00 0.00 0.00 0.00 0.01 0.04 0.11 0.24 0.46 0.70 0.87 0.97 1.09 1.06 0.85 0.73 0.72 0.71 0.74 0.83 0.87 0.74 0.66 0.64 0.57 0.48 0.42 0.41 0.38 0.33 0.29 0.28 0.28 0.26 0.26 0.28 0.28 0.27 0.29 0.31", "r²SCAN, half a hole": "0.00 0.00 0.00 0.00 0.02 0.04 0.09 0.16 0.28 0.45 0.64 0.80 0.89 1.02 1.10 1.00 0.89 0.85 0.83 0.90 1.05 1.04 0.95 0.92 0.90 0.77 0.64 0.59 0.54 0.47 0.39 0.37 0.36 0.32 0.31 0.32 0.32 0.30 0.31 0.33 0.35", "LAK, whole hole": "0.00 0.00 0.00 0.00 0.00 0.01 0.05 0.12 0.25 0.46 0.69 0.84 0.95 1.07 1.04 0.84 0.73 0.69 0.67 0.69 0.78 0.83 0.72 0.63 0.61 0.55 0.46 0.41 0.41 0.39 0.33 0.29 0.28 0.27 0.25 0.25 0.27 0.28 0.27 0.28 0.31"}, "peaks_in_eV_(and_Mb)": {"r²SCAN, whole hole": "534.7 (1.11), 538.4 (0.88)", "r²SCAN, half a hole": "534.9 (1.10), 538.2 (1.07)", "LAK, whole hole": "534.7 (1.09), 538.4 (0.83)"}, "edge_eV": {"r²SCAN, whole hole": 532.02, "r²SCAN, half a hole": 531.88, "LAK, whole hole": 531.99}, "mean_energy_eV": {"r²SCAN, whole hole": 538.21, "r²SCAN, half a hole": 538.48, "LAK, whole hole": 538.21}}, "absorption_with_the_defect": {"cross-section_in_Mb_at_every_0.5_eV_from_528_eV": {"r²SCAN, whole hole": "0.00 0.00 0.00 0.00 0.00 0.00 0.00 0.00 0.01 0.03 0.07 0.16 0.32 0.54 0.76 0.96 1.05 0.96 0.85 0.83 0.88 1.00 1.20 1.39 1.30 1.05 0.84 0.68 0.60 0.54 0.44 0.37 0.34 0.33 0.31 0.28 0.27 0.26 0.24 0.25 0.27", "r²SCAN, half a hole": "0.00 0.00 0.00 0.00 0.00 0.00 0.00 0.01 0.02 0.05 0.11 0.19 0.31 0.45 0.64 0.78 0.87 0.86 0.77 0.75 0.77 0.75 0.84 1.12 1.40 1.53 1.41 1.22 1.09 0.90 0.72 0.59 0.51 0.46 0.41 0.38 0.34 0.31 0.30 0.31 0.31", "LAK, whole hole": "0.00 0.00 0.00 0.00 0.00 0.00 0.00 0.00 0.01 0.02 0.07 0.14 0.28 0.48 0.69 0.92 1.07 1.03 0.91 0.86 0.88 0.97 1.14 1.33 1.25 1.02 0.82 0.68 0.58 0.53 0.45 0.39 0.35 0.33 0.31 0.28 0.27 0.26 0.24 0.24 0.26"}, "peaks_in_eV_(and_Mb)": {"r²SCAN, whole hole": "536.0 (1.05), 539.6 (1.39)", "r²SCAN, half a hole": "536.2 (0.89), 540.5 (1.53)", "LAK, whole hole": "536.1 (1.08), 539.6 (1.34)"}, "edge_eV": {"r²SCAN, whole hole": 533.8, "r²SCAN, half a hole": 533.76, "LAK, whole hole": 533.9}, "mean_energy_eV": {"r²SCAN, whole hole": 539.45, "r²SCAN, half a hole": 540.11, "LAK, whole hole": 539.48}}, "change_from_the_perfect_film_eV": {"edge": {"r²SCAN, whole hole": 1.78, "r²SCAN, half a hole": 1.88, "LAK, whole hole": 1.91}, "mean energy": {"r²SCAN, whole hole": 1.23, "r²SCAN, half a hole": 1.63, "LAK, whole hole": 1.27}}, "run_times": ["r²SCAN ground state, with core levels and field gradients, in VASP, 2 runs (168 to 169 atoms): 543 to 821 s each on 16 vCPUs (AMD EPYC, Intel Xeon).", "r²SCAN single point with a core hole, and its absorption at that density, in VASP, 2 runs (168 to 169 atoms): 2,186 to 2,358 s each on 16 vCPUs (AMD EPYC).", "r²SCAN single point with half a core hole, and its absorption at that density, in VASP, 2 runs (168 to 169 atoms): 2,409 to 2,547 s each on 16 vCPUs (AMD EPYC).", "LAK single point with a core hole, and its absorption at that density, in VASP, 2 runs (168 to 169 atoms): 1,819 to 2,989 s each on 16 vCPUs (Intel Xeon).", "LAK ground state, with core levels and field gradients, in VASP, 2 runs (168 to 169 atoms): 601 to 689 s each on 16 vCPUs (AMD EPYC)."]}